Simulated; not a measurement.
{"formula": "MoO3", "space_group": "P6_3/m", "property": "point defect", "of": {"defect": "F on O's site", "site": ["O", "6h", 0.0141, 0.2818, 0.25]}, "method": {"name": "r²SCAN supercell at one k-point, searched from several starting structures in PBEsol, corrected for its size, and set against HSE06's band edges", "program": "VASP 6.6.1, with our DFT code for the band edges and the permittivity, and pydefect 0.10.1 for the correction"}, "notes": ["Only the nearest neighbours are listed, so longer bonds may be left out. In such a compound of Mo, HSE06's gap may be too wide as well as too narrow, and the levels' depths err with it. The edges' error also passes into the formation energies of charged states, and of those with a shallow or localised carrier.", "The remaining notes are on the crystal's structure and ground state.", "In a wide-gap oxide of Ti, V, Nb, Ta, Mo or W, the gap in r²SCAN is typically 0 to 15% below the measured edge of absorption, by our tests."], "caution": "Some of these results are doubtful; see the notes after them.", "values": {"host_band_gap_eV": 4.32, "stable_charges": [1, 0], "further_charges_may_be_stable": true, "transition_levels": [{"charges": "+1/0", "above_valence_band_eV": 2.48, "below_conduction_band_eV": 1.84, "kind": "electron localised at the defect"}], "formation_energy_with_fermi_level_at_valence_band_top_eV": {"+1": -1.77, "0": 0.7}, "formation_energy_with_fermi_level_in_mid_gap_eV": 0.39, "growth_for_these_energies": {"chemical_potentials_from_elements_at_0_K_eV": {"F": -1.99, "O": 0.0}, "in_equilibrium_with": ["the phases into which the crystal would decompose, in its place", "solid Mo₉O₂₆ from the Materials Project", "solid MoO₂F₂ from Alexandria"]}, "unpaired_electrons": {"+1": 0, "0": 1}, "capture_of_a_carrier": {"charge_before": 0, "captures": "hole", "zero_phonon_line_eV": 2.48, "relaxation_energy_eV": 0.75, "mean_phonon_energy_meV": 85, "huang_rhys_factor": 8.9, "classical_barrier_to_nonradiative_capture_eV": 0.99, "emission_peak_if_radiative_eV": 1.73, "emission_width_at_300_K_eV": 0.62}}, "structure": {"cell": {"a": 10.745, "c": 3.692}, "sites": [["Mo", "6h", 0.1086, 0.461, 0.25], ["O", "6h", 0.0141, 0.2818, 0.25], ["O", "6h", 0.2153, 0.7155, 0.25], ["O", "6h", 0.5013, 0.422, 0.25]], "relaxed_in": "r²SCAN", "starting_structure": "a calculated one from the Open Quantum Materials Database"}, "ground_state": {"method": "r²SCAN", "program": "our DFT code", "energy_above_hull_meV_per_atom": 45, "magnetic_order": "none"}, "notes_on_the_results": {"notes": ["Charges from +1 to −1 were calculated, in a supercell of 72 atoms whose images lie 10.7 Å apart. There, at one mean-value k-point, away from Γ, VASP relaxed eleven defect structures with PBEsol, and then, with r²SCAN, the best at each charge that the defect held. A relaxation stops, often at its first step in the second functional, once it is predicted to gain under 4 meV more in the first or 8 meV in the second, and that gain is counted. One that runs out of steps may have up to 50 meV left. The size correction (after Kumagai and Oba) uses a static permittivity of 7.7 to 15.1 by axis. Of three sites it is on the one that is lowest at a charge of +1, by 0.29 and 0.86 eV in PBEsol. Its other charges were started only there, and on another site its levels may differ.", "Aligned by the mean electrostatic potential, HSE06's valence-band top lies 0.74 eV below r²SCAN's, and its conduction-band bottom 0.42 eV above r²SCAN's, whose gap is 3.16 eV with the supercell's settings. Unless it is said below, a deep level stays put while those edges move, so its depth changes by that edge's shift.", "At the level (+1/0) the electron is localised on a single Mo (one with 1 F and 5 O neighbours). Its energy is taken from the orbital that it fills, in the distorted cell with that orbital empty, since r²SCAN would spread it out, and moves with the conduction-band bottom from r²SCAN to HSE06. It isn't known whether the defect can turn negative, since no starting structure put a second electron into the first one's distortion.", "At a charge of +1, it has 1 Mo at 1.83 Å, where O had 1 Mo at 1.67 Å. At a charge of 0 the defect has the localised electron. 64% of its orbital is on one Mo, with 7% on another Mo and 7% on one F nearby. The first Mo's 5 bonds to O, of 1.68 to 2.25 Å, change by between −0.01 and +0.09 Å, and its bond to F, of 1.83 Å, lengthens by 0.04 Å.", "By these energies the crystal can't form from O₂ at 1000 K and 1 bar (−1.10 eV for O), so, of the growths that its competing phases allow, the one that needs the least of that gas is taken, whether or not it is the best. These energies put the crystal 11 meV per atom above its competing phases of other formulas, which is within the functional's error, so it is taken as level with them, which narrows the chemical potentials' range or fixes them.", "At a charge of 0 the defect can capture a hole from the valence-band top, which frees 2.48 eV. The atoms then move, by 1.7 amu^½ Å in mass-weighted distance, and give 0.75 eV to phonons, so the emission peaks at 1.73 eV. Of that relaxation, 0.32 eV is the correction for the cell's size, mostly for the ions' polarisation beyond it. The motion and its forces are only those within the cell. By the forces that set off that motion, the phonons' mean energy is 85 meV, and so the Huang–Rhys factor is 8.9. That makes the band 0.60 eV wide at half its height in the cold, and 0.62 eV at 300 K. The two states' parabolas cross 0.99 eV up, which is the classical barrier to capture without light. Any error in HSE06's gap passes into these energies. Stiff modes rule the phonons' mean energy, so the Huang–Rhys factor is a lower bound. The hole is taken from its band's edge, though by this method it first traps itself in this crystal, by 0.67 eV, which would lower the zero-phonon line by as much. In our tests in GaN, this method's emission peaks were 0.15 to 0.9 eV too low.", "At a charge of −1 the extra electrons spread widely from each of the search's usual starting structures that settled in PBEsol, whose conduction band lies too low. So three distorted starting structures were relaxed again at a k-point where that band lies 0.08 eV higher. None gave a settled structure with those electrons localised in the gap. A DX centre isn't ruled out.", "By this method an electron also traps itself in the perfect crystal, by 0.50 eV, so no more than the rest of its depth binds it to the defect.", "With the Fermi level less than 1.77 eV above the valence-band top its energy is below zero, so it would form until it had pushed the Fermi level back.", "The remaining notes are on the crystal's structure and ground state.", "The crystal lies 45 meV per atom above another structure of this formula, one from the Materials Project in space group P2_1/c.", "Another structure of this formula, a measured one (COD 9014987) in space group Pnma, lies 17 meV per atom below the crystal."], "on_the_method": {"known_error": "Twenty donors' levels were 0.15 eV from measured ones on average, but the seven deeper than 0.1 eV were 0.4 off and the worst 1.4; formation energies were 0.5 eV off for Schottky and Frenkel pairs, nearly all in halides, and a like calculation of neutral oxygen vacancies was 0.8 eV off."}}, "run_times": {"this_property": ["Our DFT code, r²SCAN single point (24 atoms, 54 k-points): 16 s on 4 vCPUs (Intel Xeon).", "Our DFT code, HSE06 single point with band energies, 2 runs (24 atoms, 20 k-points): 56 s (bands at 1 k-point) and 1.8 min (bands at 2 k-points) on 16 vCPUs (Intel Xeon).", "Our DFT code, r²SCAN single point with band energies (24 atoms, 72 k-points, bands at 4 k-points): 12 s on 4 vCPUs (Intel Xeon).", "Our DFT code, r²SCAN DFPT Γ-point phonons, permittivity and Born charges with their ground state (24 atoms, 54 k-points, further k-points of its own for the field's response): 58 s on 16 vCPUs (AMD EPYC).", "pydefect, finite-size charge corrections, 13 runs: 2 to 3 s each on 4 vCPUs (Intel Xeon), summing to 28 s.", "Its runs, timed or not, include those on the perfect crystal, and any on an element, but not those behind its hull of competing phases."]}}